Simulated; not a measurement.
{"formula": "BaMg2Pd3", "space_group": "P6/mmm", "property": "electric field gradients and quadrupole couplings", "method": {"name": "r²SCAN", "program": "our DFT code", "known_error": "In our tests on 74 crystals, 83 quadrupole couplings of various elements lay typically 10% from the measured ones, and within 25% four times in five, though small ones can be far off."}, "notes": ["The gradients are for atoms at rest. Vzz is the tensor's principal value of largest size. A coupling is the size of eQVzz/h, for the isotope's tabulated quadrupole moment Q (Stone, IAEA, INDC(NDS)-0833, 2021).", "The gradient at Pd is what is left of large parts that cancel. In our repeats of gradients over 0.3 × 10²¹ V/m² that passed our other checks, our DFT code's and VASP's sizes differed by over a quarter at 3 of 36 sites of Pd and 12 of 55 of Pt."], "caution": "Some of these results are doubtful; see the notes after them.", "values": {"sites": {"Ba": {"Vzz_1e21_V_per_m2": 4.74, "asymmetry": 0.0, "isotope": "137Ba", "quadrupole_coupling_size_MHz": 27.0, "highest_NQR_line_MHz": 13.5}, "Mg": {"Vzz_1e21_V_per_m2": -2.13, "asymmetry": 0.0, "Vzz_axis": "along c", "isotope": "25Mg", "quadrupole_coupling_size_MHz": 10.2, "highest_NQR_line_MHz": 3.07}, "Pd": {"Vzz_1e21_V_per_m2": -9.77, "asymmetry": 0.41, "isotope": "105Pd", "quadrupole_coupling_size_MHz": 156, "highest_NQR_line_MHz": 45.4}}}, "structure": {"cell": {"a": 5.901, "c": 4.127}, "sites": [["Ba", "1a", 0, 0, 0], ["Mg", "2c", "1/3", "2/3", 0], ["Pd", "3g", 0.5, 0, 0.5]], "relaxed_in": "r²SCAN", "starting_structure": "a calculated one from the Alexandria database"}, "ground_state": {"method": "r²SCAN", "program": "our DFT code", "energy_above_hull_meV_per_atom": 86, "magnetic_order": "none"}, "notes_on_the_results": {"notes": ["At Ba and Pd, a coarser mesh of k-points may change the gradient by up to a quarter, or by 0.04 × 10²¹ V/m² where it is small."]}, "run_times": {"this_property": ["Our DFT code, r²SCAN single point with electric field gradients (6 atoms, 3,920 k-points): 9 s on 16 vCPUs (AMD EPYC).", "Our DFT code, r²SCAN single point with electric field gradients (6 atoms, 1,936 k-points): 17 s on 4 vCPUs (AMD EPYC).", "Together these used 3.5 vCPU-minutes."]}}